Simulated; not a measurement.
{"formula": "Co3O4", "space_group": "Fd-3m", "property": "refractive index and optical absorption", "method": {"name": "r²SCAN+U by independent particles, moved to HSE06's gap, without excitons, local fields, phonons or spin–orbit coupling", "program": "dft", "known_error": "We have no test on magnets, and in our tests on 54 other crystals with direct gaps over 1.2 eV, it missed the refractive index measured below the gap by 3% on average."}, "notes": ["In a magnet one shift for all transitions is crude, and those within an ion's own shell, which colour many such crystals, are missing. Its magnetic order, with its orbitals, has less symmetry than the given structure, and so adds to any difference between polarisations. Domains, or warmth, would average that part out.", "The onsets share the error of HSE06's gap. In our tests on 44 magnetic insulators of 3d metals, HSE06 missed the measured gap, mostly an edge of absorption, by 0.7 eV on average, and was usually too wide.", "The remaining notes are on the crystal's structure and ground state.", "In our tests on oxides, the gap in r²SCAN with a U missed measured ones by 0.5 eV on average, and was about as often too wide as too narrow.", "r²SCAN+U can choose the wrong magnetic order, or give one to a crystal that really has none."], "caution": "Some of these results are doubtful; see the notes after them.", "structure": {"origin_choice": 2, "cell": {"a": 8.085}, "sites": [["Co", "8a", 0.125, 0.125, 0.125], ["Co", "16d", 0.5, 0.5, 0.5], ["O", "32e", 0.2639, 0.2639, 0.2639]], "relaxed_in": "r²SCAN+U (U = 2.3 eV on Co)", "starting_structure": "a calculated one from the Materials Project"}, "values": {"refractive_index_at_long_wavelengths": 2.41, "electronic_permittivity": 5.79, "refractive_index_at_589_nm": 2.55, "abbe_number": 12, "onset_of_direct_absorption_at_1_per_μm_eV": 3.47, "onset_above_band_gap_eV": 0.07, "onset_of_direct_absorption_at_10_per_μm_eV": 3.56, "direct_absorption_at_589_nm_per_μm": 0, "efficiency_of_an_ideal_solar_cell_0.5_μm_thick_by_direct_absorption_percent": 1.4}, "ground_state": {"method": "r²SCAN+U", "program": "dft", "energy_above_hull_meV_per_atom": 0, "magnetic_order": "antiferromagnetic"}, "notes_on_the_results": {"notes": ["Every transition is moved up by 0.99 eV, which makes the least direct gap 3.47 eV, as in HSE06. The band gap in HSE06 is 3.39 eV, and without phonons nothing is absorbed between the two.", "The transition across r²SCAN+U's least direct gap is weak: its Kane energy 2|p|²/m is 0.18 eV, as a mean over polarisations. Several states lie at each end, and the Kane energy is summed over those at one end. The first transition at that point whose mean Kane energy is 1 eV or more lies 1.81 eV higher. But absorption is strong just above that gap, so the transition across the least direct gap doesn't describe the edge.", "The polarisations' onsets lie close together: their spread, from where one reaches 1 per μm to where all do, is 0.01 eV.", "Up to 10 eV, the mean ε₂, smoothed by 0.1 eV, has peaks of 7.0 at 4.0 eV, 8.2 at 4.6 eV, 7.3 at 6.9 eV and 2.8 at 9.5 eV.", "The order of its spins splits polarisations that the given structure makes alike, so the spread of the onsets is unsure, and the birefringence may owe something to that order.", "The remaining notes are on the crystal's structure and ground state.", "The crystal's relaxation began in space group Imma with 14 atoms in the primitive cell, and ended within 0.03 Å of the higher symmetry of space group Fd-3m."]}, "run_times": {"this_property": ["HSE06 single point with band energies (28 atoms, 32 k-points, bands at 1 k-point, spin-polarised): 79 s on 16 vCPUs (AMD EPYC).", "r²SCAN+U single point with independent-particle optics (28 atoms, 256 k-points, 276 bands, k·p interpolation between the k-points, spin-polarised): 2.2 min on 16 vCPUs (AMD EPYC).", "r²SCAN+U single point with independent-particle optics (28 atoms, 256 k-points, 1 k-point for the optics, 97 empty bands, spin-polarised): 1.8 min on 16 vCPUs (AMD EPYC).", "Together these used 84 vCPU-minutes."]}}